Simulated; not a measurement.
{"formula": "SiS2", "space_group": "Ibam", "property": "a structure, formation energy and energy above competing phases from up to four learned potentials", "method": {"name": "a look by learned potentials, starting from the crystal as relaxed in r²SCAN+rVV10", "program": "UPET 0.3.1; MACE 0.3.16; ASE 3.30", "run_in": "the learned potential PET-MAD", "as_run": ["Learned potentials relaxed the crystal again, with its symmetry kept, so the structure and all values here come from their relaxations and not from DFT's. They give no moments and no gap. This is PET-MAD's structure."], "in_general": "Up to four learned potentials, and not DFT, relax the crystal, its elements and its likeliest competing phases: PET-MAD 1.6 and PET-OMATPES, which learned r²SCAN, and PET-OMat and MACE-MPA-0, which learned PBE. The first that suits it gives the values. None has dispersion or tells magnetic orders apart. For nine in ten dense, nonmagnetic crystals, volume was within 1% of r²SCAN's, and energy above competing phases within 25 meV per atom. ASE relaxes each structure, and our own scripts compare their energies. A gas is taken as a solid, with a fixed correction to r²SCAN's gas in the potentials that learned that functional.", "caveats": ["This crystal's bonds form no network in three dimensions. If its parts are held together only weakly, the volume can be far off, since the energy then changes little with the gaps between them and no potential has dispersion."]}, "notes": ["potential | learned from | space group | volume (Å³ per atom) | formation energy (eV per atom) | height above the lowest mixture (meV per atom) | height above the formula's lowest other listed structure (meV per atom)", "Fixed settings of the potentials' relaxations of a crystal and its competing phases, unless a run says otherwise: BFGS moves the atoms and the cell together, in steps of up to 0.15 Å, until the forces are under 0.003 eV/Å or ten energies in a row lie within 0.04 meV per atom. It stops after 300 steps, or fewer in a cell of over 20 atoms, and has then settled only if its energy moved by under 2 meV per atom in the last fifth of those steps."], "caution": "Some of these results are doubtful; see the notes after them.", "structure": {"cell": {"a": 5.537, "b": 9.543, "c": 5.524}, "sites": [["Si", "4a", 0, 0, 0.25], ["S", "8j", 0.211, 0.1184, 0]], "relaxed_in": "r²SCAN+rVV10", "starting_structure": "a measured one from the Crystallography Open Database"}, "values": {"volume_in_a_learned_potential_at_its_own_relaxed_structure_in_Å³_per_atom": 26.6, "formation_energy_in_a_learned_potential_at_its_own_relaxed_structures_in_eV_per_atom": -0.751, "energy_above_competing_phases_in_a_learned_potential_at_its_own_relaxed_structures_in_meV_per_atom": 7}, "notes_on_the_results": {"notes": ["Learned potentials relaxed the crystal again, with its symmetry kept, so the structure and all values here come from their relaxations and not from DFT's. They give no moments and no gap. This is PET-MAD's structure.", "Relaxed SiS₂: space group Ibam, 6 atoms in the primitive cell, 26.60 Å³ per atom, 1.92 g/cm³", "{\"group\": \"Ibam\", \"cell\": {\"a\": 5.736, \"b\": 10.042, \"c\": 5.542}, \"sites\": [[\"Si\", \"4a\", 0, 0, 0.25], [\"S\", \"8j\", 0.2011, 0.1138, 0]]}", "Neighbours: Si has 4 S at 2.13 Å [SiS₄ tetrahedron, angles 99 to 115°]. S has 2 Si at 2.13 Å (81° apart). The shortest Si–Si distance is 2.77 Å.", "The strongest bonds, judged by their lengths, form chains, and the shortest contact between those is S–S at 3.93 Å.", "PET-MAD | r²SCAN | Ibam | 26.60 | −0.751 | −417 | 7", "PET-OMATPES | r²SCAN | Ibam | 26.54 | −0.755 | −441 | 1", "PET-OMat | PBE | Ibam | 34.18 | −0.676 | −393 | −12", "MACE-MPA-0 | PBE | Ibam | 29.44 | −0.676 | −409 | −3", "Each potential's energies are on its own scale. It relaxed the elements too, and the listed phases that were likeliest to compete: one compound of another formula and 3 other structures of this formula. In PET-MAD the energy above these competing phases is 7 meV per atom, which is the height above the lowest other listed structure.", "In PET-MAD, PET-OMATPES and PET-OMat, the lowest mixture is 67% SiS (from the Materials Project, space group Pmna) and 33% elemental S (space group Fddd), by atoms. In MACE-MPA-0, it is 67% SiS (from the Materials Project, space group Pmma, relaxed from Pmna) and 33% elemental S (space group Fddd), by atoms. In each potential, the formula's lowest other listed structure is SiS₂ (structure by analogy, space group P2_1/c).", "In PET-OMat and MACE-MPA-0, which learned PBE, the volume is at least 10% larger than in PET-MAD and PET-OMATPES, which learned r²SCAN, where about 2% is usual. This crystal's bonds form no network in three dimensions. If its parts are held together only weakly, the volume can be far off, since the energy then changes little with the gaps between them and no potential has dispersion.", "Relaxing the crystal took 22 steps in PET-MAD, 13 steps in PET-OMATPES (from PET-MAD's result), 35 steps in PET-OMat and 26 steps in MACE-MPA-0."]}, "run_times": {"this_calculation": ["The learned potentials MACE-MPA-0, PET-MAD, PET-OMat and PET-OMATPES, relaxation in each, 9 runs: from 22 s (2 atoms) to 1.9 min (32 atoms) on 4 vCPUs (AMD EPYC), summing to 7.7 min."]}}